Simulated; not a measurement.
{"what": "The passage of one H₂O molecule from the gas through graphene with a ten-atom hole (two fused rings) whose 8 rim atoms each carry one H.", "series": ["Gases through graphene with a ten-atom hole (two fused rings) whose 8 rim atoms each carry one H (the gas changes)", "H₂O through openings in graphene (the opening changes)", "H₂O through sheets with a ten-atom hole (two fused rings) whose 8 rim atoms each carry one H (the sheet changes)"], "method": "Plane-wave PAW DFT in VASP 6.6.1, with Gaussian smearing of 0.05 eV, and a correction of the energy for the cell's dipole. Structures, and every value that names no other method, are from r²SCAN+rVV10 on a shifted 2×2 k-mesh, at its own lattice constant. Structures, paths and vibrations are on quicker settings (450 eV, coarser grids and softer datasets), and the values under energies are single points at 500 eV. At each minimum and top the next lower total moment was tried too. So was the next higher, if the free guest and the empty sheet have that much, if moments were opposed, or if the gap for turning a spin was under 1.2 eV. Where a low-lying state had two or more unpaired electrons on separate atoms, one start with those opposed was tried as well. The values of HSE06+D3(BJ), rev-vdW-DF2, RPBE+D3(0) are single points at those structures, from r²SCAN+rVV10's lowest spin state and any of another total within 0.4 eV, and not their own minima or saddles. D3 is added by the library dftd3, with no three-body term. Each value under energies includes the change that r²SCAN+rVV10 gave on a shifted 4×4 k-mesh. The periodic cell is neutral, with one guest, and the sheet free-standing, with no substrate or field. Spin is collinear, with no spin–orbit coupling. Energies are static, with no zero-point or thermal terms, except where they say so.", "search": "The learned potential PET-MAD-S 1.6 proposed the structures. It relaxed the gas from 36 random places and turns within the sheet, each at a fixed height and within 3.3 Å of the defect's middle, and from ten above it. From 3 of the lowest of those in which the gas and the sheet stayed whole, it pulled the gas out to both sides, which gave 3 whole ways through. r²SCAN+rVV10 followed the lowest from end to end, by our own optimiser: each image was relaxed across the path, with a spring to its proposed place, and the saddles of any highest humps were then converged with no spring. A saddle's order was tested only in the gas's own vibrations. Minima were relaxed in r²SCAN+rVV10 with every atom free and the cell fixed. No way was tried on which the gas comes out in pieces or changes atoms with the sheet, and reactions weren't searched for, so a lower route or minimum may exist.", "lab_check": "This kind missed four of its five marks against measurements, in r²SCAN+rVV10, one of them only for want of two rates. The barriers out of bilayer silica's cage for Ar, Kr and Xe are 1% under, 11% over and 22% over those that we infer from release temperatures on Ru (Zhong et al., Adv. Funct. Mater. 29, 1806583), so their rise from Ar to Xe is 57% too steep. Ten wells on graphene are 19% deeper in all than values scaled from graphite's, and neon's twice as deep. Three wells' heights are within 4%. Of twelve measured limits on rates through perfect sheets, ten are met, and for two we have no rate. We found no measured barrier for a known vacancy, boundary or hole, so those are unchecked.", "known_errors": "The search can miss a lower path or minimum. Eight random cases were searched again, harder and from another seed: seven gave the same within 2 meV, and one a top 16% higher. In cells 1.8 times as large, three cases on graphene and h-BN had tops and wells within 7%. The other functionals are at the main one's lattice constant, so part of their spread is strain. In graphene and h-BN, RPBE gains about 0.8 eV for each Å by which the sheet's bonds lengthen in all, which can be most of a low barrier, and rev-vdW-DF2 a third of that. On the chalcogenides that turns the relaxations' noise into up to 0.01 eV, or all of helium's well. ", "definitions": "Energies count from the free, relaxed gas and the empty sheet, unless they say otherwise. The path runs from above the sheet to below it. A height is that of the gas's centre of mass over the sheet's middle plane, as that lies about the opening. A well is a minimum in which the gas is whole, and none of its atoms lies within 1.2 times their covalent radii's sum of one of the sheet's. A minimum that fails that test counts as bonded, but for a noble gas's. The energy that is simply called the well's is that of the lowest before the path's first hump, or where the faces are alike, of any deeper one after its last, whose mirror image would come first. One within the opening is any between the first and last humps, and can lie outside the sheet. The contacts are the shortest, and the tightest for the atoms' covalent radii, and needn't be whole shells. An element's widening is the mean move, away from the gas and within the sheet's plane, of its atom that is nearest to the gas and any up to 0.3 Å further. A tilt is the angle of the line from its O to the mean of its H from the upward normal.", "empty_sheet": {"cell": "C86H8", "lattice_constant_A": 2.456, "faces_are_alike": true, "widest_straight_channel_radius_to_the_nuclei_A": 2.15, "buckling_A": 0.02, "cell_moment_muB": 0, "about": "This is the lowest form that was found from starts near the plain cut. One whose atoms have hopped to other sites could be lower.", "largest_move_as_the_opening_relaxed_A": 0.33}, "free_gas": {"bonds_A": ["O–H 0.964", "O–H 0.964"], "moment_muB": 0}, "outcome": "In r²SCAN+rVV10 the top lies under the free gas, so it's a barrier only to a molecule that has settled in a well.", "energies": {"top_over_the_free_gas_eV": {"r²SCAN+rVV10": -0.089, "HSE06+D3(BJ)": 0.008, "rev-vdW-DF2": -0.052, "RPBE+D3(0)": -0.138}, "well_over_the_free_gas_eV": {"r²SCAN+rVV10": -0.37, "HSE06+D3(BJ)": -0.32, "rev-vdW-DF2": -0.31, "RPBE+D3(0)": -0.33}, "top_over_the_well_eV": {"r²SCAN+rVV10": 0.277, "HSE06+D3(BJ)": 0.328, "rev-vdW-DF2": 0.254, "RPBE+D3(0)": 0.192}}, "agreement": {"top_over_the_free_gas": "The 4 functionals span 0.15 eV (164% of r²SCAN+rVV10's value), and differ in sign.", "well_over_the_free_gas": "The 4 functionals span 0.060 eV (16% of r²SCAN+rVV10's value), and agree on the sign.", "note": "At the top the sheet's bonds are 0.17 Å longer in all than when it is empty. By a fit across our cases, that alone lowers RPBE+D3(0)'s value by about 0.1 eV, as the sheet isn't at its own lattice constant, so the spread here isn't that of the fully relaxed methods."}, "the_gas's_vibrations_per_cm": {"about": "Harmonic, with the sheet held still, and negative where imaginary. Those under about 100 are within the noise.", "free": [1612, 3812, 3924], "at_the_top": [-30, 125, 184, 211, 307, 1601, 3774, 3885], "along_the_path": 39}, "what_zero_point_energy_would_add_to_the_top_eV": 0.049, "well_before_the_top": {"height_A": 1.35, "from_the_axis_A": 0.02, "tilt_degrees": 2, "own_bonds_A": ["O–H 0.966", "O–H 0.966"], "closest_contacts_A": ["O to H 2.54", "O to H 2.55", "O to H 2.55", "O to H 2.56", "H to H 2.49", "H to H 2.50"], "bader_charge_e": 0.0, "largest_move_of_a_sheet_atom_A": 0.16, "cell_moment_muB": 0}, "top_of_the_path": {"height_A": 0.83, "from_the_axis_A": 0.23, "tilt_degrees": 74, "own_bonds_A": ["O–H 0.966", "O–H 0.966"], "closest_contacts_A": ["H to H 1.90", "H to H 1.90", "O to H 2.39", "O to H 2.39", "O to H 2.47", "O to H 2.47"], "bader_charge_e": 0.01, "widening_A": {"H": 0.07}, "largest_move_of_a_sheet_atom_A": 0.71, "cell_moment_muB": 0, "energy_of_deforming_the_sheet_alone_eV": 0.04}, "path": {"about": "In r²SCAN+rVV10 on the quicker settings and the coarser mesh, with the smearing's entropy. Here energies count from the first image, in which the gas is already near the sheet, at about -0.10 eV from the free gas. The images include the saddles that were climbed. The others are only roughly relaxed, on springs, and can lie a few per cent over those. Of two humps that mirror each other only one was climbed.", "images_height_A": [3.56, 3.03, 2.5, 1.99, 1.64, 1.43, 1.38, 1.3, 1.13, 0.83, -0.04, -0.58, -1.05, -1.28, -1.43, -1.51, -1.96, -2.49, -3.02, -3.56], "images_eV": [0.0, -0.06, -0.15, -0.21, -0.25, -0.27, -0.27, -0.23, -0.07, 0.0, -0.03, -0.08, -0.08, -0.17, -0.26, -0.26, -0.22, -0.14, -0.06, 0.0], "images_tilt_degrees": [19, 18, 18, 24, 14, 2, 15, 56, 99, 74, 60, 54, 65, 104, 141, 165, 160, 159, 159, 153], "saddles": [{"height_A": 0.83, "eV": 0.0}]}, "structures": {"about": "Cartesian positions in Å, from r²SCAN+rVV10, of the guest and then of 30 of the sheet's atoms about its way.", "cell": [[14.736, 8.508, 0.0], [-14.736, 8.508, 0.0], [0.0, 0.0, 14.0]], "empty": ["C 3.09 -1.78 -0.01", "C 4.32 -2.49 0.00", "C 3.11 -0.38 -0.01", "C 4.28 0.34 -0.01", "C -3.09 1.78 0.01", "C -1.88 2.50 0.01", "C -1.85 3.88 0.00", "C -0.60 4.61 0.00", "C 0.62 3.96 0.00", "C 3.12 2.51 0.00", "C 4.29 1.79 0.00", "C 1.84 4.62 0.00", "C 3.09 3.90 0.00", "C -1.84 -4.62 0.00", "C -0.62 -3.96 0.00", "C 0.60 -4.61 0.00", "C 1.85 -3.88 0.00", "C 1.88 -2.50 -0.01", "C -4.29 -1.79 0.00", "C -3.12 -2.51 0.00", "C -4.28 -0.34 0.01", "C -3.11 0.38 0.01", "H -0.62 -2.88 0.00", "H -2.19 -1.97 0.01", "H -2.14 -0.12 0.01", "H -0.97 1.91 0.01", "H 0.62 2.88 0.00", "H 2.19 1.97 0.00", "H 2.14 0.12 -0.01", "H 0.97 -1.91 -0.01"], "well_before_the_top": ["O 0.01 -0.02 1.24", "H -0.64 0.36 1.85", "H 0.69 -0.41 1.79", "C 3.09 -1.78 -0.09", "C 4.32 -2.49 -0.03", "C 3.11 -0.38 -0.11", "C 4.28 0.34 -0.05", "C -3.09 1.78 -0.05", "C -1.88 2.50 -0.06", "C -1.85 3.88 -0.02", "C -0.60 4.61 0.01", "C 0.62 3.95 0.03", "C 3.12 2.51 0.01", "C 4.29 1.79 -0.02", "C 1.84 4.62 0.03", "C 3.08 3.90 0.02", "C -1.84 -4.62 0.02", "C -0.62 -3.95 0.01", "C 0.60 -4.61 -0.01", "C 1.85 -3.88 -0.04", "C 1.88 -2.50 -0.11", "C -4.29 -1.79 0.01", "C -3.12 -2.51 0.03", "C -4.28 -0.34 -0.01", "C -3.10 0.38 -0.06", "H -0.61 -2.87 0.03", "H -2.18 -1.97 0.05", "H -2.15 -0.12 -0.12", "H -0.97 1.91 -0.11", "H 0.61 2.87 0.05", "H 2.18 1.97 0.03", "H 2.15 0.12 -0.17", "H 0.97 -1.92 -0.17"], "top_of_the_path": ["O 0.26 -0.15 0.83", "H -0.41 0.23 0.25", "H -0.05 0.03 1.73", "C 3.11 -1.79 -0.45", "C 4.33 -2.50 -0.31", "C 3.13 -0.39 -0.48", "C 4.29 0.33 -0.32", "C -3.11 1.79 0.47", "C -1.91 2.52 0.53", "C -1.86 3.89 0.35", "C -0.60 4.62 0.25", "C 0.61 3.95 0.20", "C 3.11 2.50 -0.12", "C 4.29 1.78 -0.21", "C 1.83 4.61 0.08", "C 3.08 3.89 -0.02", "C -1.83 -4.61 -0.04", "C -0.61 -3.95 -0.14", "C 0.60 -4.61 -0.22", "C 1.86 -3.88 -0.33", "C 1.90 -2.51 -0.48", "C -4.30 -1.79 0.24", "C -3.12 -2.51 0.18", "C -4.30 -0.34 0.34", "C -3.14 0.39 0.53", "H -0.60 -2.87 -0.15", "H -2.18 -1.97 0.22", "H -2.21 -0.14 0.72", "H -0.99 1.98 0.72", "H 0.62 2.87 0.24", "H 2.18 1.95 -0.13", "H 2.17 0.11 -0.57", "H 0.99 -1.93 -0.58"]}, "run_times": ["r²SCAN+rVV10 relaxations of the perfect sheet's unit in VASP, at eight lattice constants (2 atoms): 292 s on 8 vCPUs (AMD EPYC).", "starting structures, relaxed by the learned potential PET-MAD-S 1.6, 2 runs (94 atoms): 113 to 251 s each on 4 vCPUs (AMD EPYC).", "r²SCAN+rVV10 relaxation in VASP, with any trials of other spin states, 7 runs (94 to 97 atoms): 1,647 to 9,699 s each on 16 vCPUs (AMD EPYC, Intel Xeon).", "r²SCAN+rVV10 relaxation in VASP, with any trials of other spin states (3 atoms): 185 s on 8 vCPUs (AMD EPYC).", "a search for resting places and paths, by the learned potential PET-MAD-S 1.6 (97 atoms): 952 s on 8 vCPUs (AMD EPYC).", "r²SCAN+rVV10 relaxation of one image across its path, in VASP, 21 runs (97 atoms): 442 to 2,358 s each on 16 vCPUs (AMD EPYC, Intel Xeon).", "r²SCAN+rVV10 search for a saddle in VASP, with the guest's vibrations and any trials of other spin states there (97 atoms): 9,600 s on 16 vCPUs (AMD EPYC).", "single points in VASP, with any trials of other spin states, by r²SCAN+rVV10, rev-vdW-DF2, RPBE+D3(0), 3 runs (94 to 97 atoms): 6,084 to 10,741 s each on 16 vCPUs (AMD EPYC, Intel Xeon).", "single points in VASP, with any trials of other spin states, by r²SCAN+rVV10, HSE06+D3(BJ), 3 runs (94 to 97 atoms): 3,631 to 4,578 s each on 32 vCPUs (AMD EPYC, Intel Xeon).", "single points in VASP, with any trials of other spin states, by r²SCAN+rVV10 (94 atoms): 1,742 s on 16 vCPUs (AMD EPYC).", "the guest's vibrations by finite differences, in r²SCAN+rVV10, in VASP (3 atoms): 719 s on 8 vCPUs (AMD EPYC).", "single points in VASP, with any trials of other spin states, by r²SCAN+rVV10, rev-vdW-DF2, RPBE+D3(0) (3 atoms): 322 s on 8 vCPUs (Intel Xeon).", "single points in VASP, with any trials of other spin states, by r²SCAN+rVV10, HSE06+D3(BJ) (3 atoms): 204 s on 8 vCPUs (Intel Xeon).", "single points in VASP, with any trials of other spin states, by r²SCAN+rVV10 (3 atoms): 125 s on 8 vCPUs (AMD EPYC)."]}